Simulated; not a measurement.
{"formula": "YHfIn", "space_group": "P4/nmm", "property": "a calculation that gave no result", "of": {"calculation": "magnetocrystalline anisotropy", "settings": {"functional": "r2SCAN", "self-consistent": false}}, "method": {"name": "magnetocrystalline anisotropy, for the crystal as relaxed in r²SCAN", "program": "dft"}, "caution": "The crystal's structure or ground state is in some doubt; see the notes after the results.", "structure": {"origin_choice": 2, "cell": {"a": 4.375, "c": 8.239}, "sites": [["Y", "2c", 0.25, 0.25, 0.3389], ["Hf", "2a", 0.75, 0.25, 0], ["In", "2c", 0.25, 0.25, 0.738]], "relaxed_in": "r²SCAN", "starting_structure": "a calculated one from the Alexandria database"}, "ground_state": {"method": "r²SCAN", "program": "dft", "energy_above_hull_meV_per_atom": 72, "magnetic_order": "antiferromagnetic"}, "notes_on_the_results": {"notes": ["The anisotropy is not settled, since the spins' response to spin–orbit coupling could not be solved.", "The remaining notes are on the crystal's structure and ground state.", "DFT often gives a metal weak moments that the real one lacks, so this one's may not be real."]}, "run_times": {"this_calculation": ["r²SCAN single point with force-theorem magnetic anisotropy, stopped by an error (12 atoms, 144 k-points, spin-polarised): 4.9 min on 16 vCPUs (AMD EPYC)."]}}